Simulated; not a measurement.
{"formula": "MnSnMoO6", "space_group": "P4_2nm", "property": "electronic permittivity and Born charges", "method": {"name": "HSE06 perturbation theory, with the ions held, on the structure from r²SCAN+U (U = 1.7 eV on Mn and 2.7 eV on Mo), in its magnetic order", "program": "dft", "known_error": "In our tests of HSE06 on 15 magnetic insulators, beside four in which it gave no value or didn't finish, the electronic permittivity was typically 6% from the measured one, and no crystal's mean error was much over 10%, except in two compounds of Eu, whose values were 20 and 51% too high, but no tested crystal had a moment on a 4d or 5d metal."}, "notes": ["The indices and the reflectance, at normal incidence, hold well below the gap and above the vibrations, and the polarisability is by Clausius and Mossotti's relation. A single permittivity is a mean over directions, and the single index and the reflectance follow from the mean electronic permittivity. The principal indices are listed lowest first, and the birefringence is their spread.", "Tensors have x along a and y in the plane of a and b, and a Born tensor is that of the atom at its site's listed position, with a row for each direction of the field. An element's sites are numbered in the structure's order.", "The values leave out spin–orbit coupling.", "The remaining notes are on the crystal's structure and ground state.", "The gap in r²SCAN+U may be too narrow, but a U on Mo or W can also open a gap in a crystal that is really a metal.", "r²SCAN+U can choose the wrong magnetic order, or give one to a crystal that really has none."], "caution": "Some of these results are doubtful; see the notes after them.", "values": {"electronic_permittivity": 6.28, "refractive_index": 2.51, "principal_refractive_indices": [2.479, 2.479, 2.56], "birefringence": 0.08, "reflectance_below_the_gap": 0.185, "electronic_polarisability_Å3_per_formula_unit": 15.3, "electronic_permittivity_tensor": [[6.15, 0, 0], [0, 6.15, 0], [0, 0, 6.55]], "born_charges_e": [{"site": "Mn", "mean": 3.82, "tensor": [[3.94, -0.86, 0], [-0.86, 3.94, 0], [0, 0, 3.6]]}, {"site": "Sn", "mean": 4.87, "tensor": [[4.91, 0.03, 0], [0.03, 4.91, 0], [0, 0, 4.78]]}, {"site": "Mo", "mean": 6.96, "tensor": [[7.05, -2.06, 0], [-2.06, 7.05, 0], [0, 0, 6.79]]}, {"site": "O1", "mean": -2.3, "tensor": [[-2.09, -0.73, -0.94], [-0.73, -2.09, -0.94], [-0.61, -0.61, -2.72]]}, {"site": "O2", "mean": -2.49, "tensor": [[-2.42, -1.19, 0.48], [-1.19, -2.42, 0.48], [0.63, 0.63, -2.64]]}, {"site": "O3", "mean": -3.03, "tensor": [[-3.44, -2.19, -0.04], [-2.19, -3.44, -0.04], [-0.1, -0.1, -2.21]]}]}, "structure": {"cell": {"a": 4.595, "c": 9.543}, "sites": [["Mn", "2a", 0, 0, 0], ["Sn", "2a", 0, 0, 0.3335], ["Mo", "2a", 0, 0, 0.6673], ["O", "4c", 0.1909, 0.1909, 0.8275], ["O", "4c", 0.2012, 0.2012, 0.5035], ["O", "4c", 0.2068, 0.2068, 0.1668]], "relaxed_in": "r²SCAN+U (U = 1.7 eV on Mn and 2.7 eV on Mo)", "starting_structure": "a calculated one from the Alexandria database"}, "ground_state": {"method": "r²SCAN+U", "program": "dft", "energy_above_hull_meV_per_atom": 69, "magnetic_order": "ferromagnetic"}, "notes_on_the_results": {"notes": ["Where the gap without exact exchange is narrow or closed, as it is here, HSE06's electronic permittivity can be far off.", "The structure's stability wasn't tested in HSE06. In r²SCAN+U a vibration at Γ is imaginary, at 57i cm⁻¹."]}, "run_times": {"this_property": ["HSE06 single point (18 atoms, 75 k-points, spin-polarised): 2.9 min on 16 vCPUs (Intel Xeon).", "HSE06 DFPT permittivity and Born charges with their ground state (18 atoms, 75 k-points, further k-points of its own for the field's response, spin-polarised): 10 min on 32 vCPUs (Intel Xeon).", "Together these used 6.3 vCPU-hours."]}}